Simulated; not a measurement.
{"series": "The resistance of grain boundaries in Ir (fcc): twist on (110)", "what_changes": "the twist angle. A member keeps its usual name, which may be another description of the same boundary.", "about": "These values are gathered from the members' own records, and the series may have further members that aren't given here. A pair of members is compared in the methods that have both. The methods disagree on it if two put it in opposite orders, each by more than any stated margin, and it's otherwise too close to tell if one is within that margin. Signs are counted likewise. A percentage is null where the mean size is within the margin. Agreement between methods doesn't show that they're right.", "quantities": [{"quantity": "the specific resistance at 300 K, in fΩ m²", "methods_and_checks": ["Landauer transmission from plane-wave DFT, in r²SCAN, PBEsol, LAK (the meta-GGA of Lebeda, Aschebrock and Kümmel) and PBEsol+SOC (with spin–orbit coupling), across one flat, ordered boundary that r²SCAN relaxed from potentials' proposals. The resistance leaves out the perfect crystals' ballistic one. This method missed its lab check. As a share of what measured polycrystals show for each boundary crossed, which is itself uncertain by up to twofold, the median resistance of clean coincidence boundaries was about 90% in Al, 20% in Cu and 20% in Ni. Against less certain measurements it was about 50% in Au and 80% in Mo. Aluminium's coherent twin resisted 9 times as much as in its one measurement, in each of two programs. Earlier studies by this method missed too, as real boundaries in bulk metals resisted more than the calculated ones."], "members": [{"member": "Σ9 (110) twist boundary, at 38.9°", "note": "In the transmission's longer slab r²SCAN leaves a force of 0.11 eV/Å on a relaxed atom.", "r²SCAN": 0.548, "PBEsol": 0.539, "LAK": 0.568, "PBEsol+SOC": 0.591}, {"member": "Σ3 (110) twist boundary, at 70.5°", "note": "In PBEsol+SOC: the program didn't reach its target for the k-points. In the transmission's longer slab r²SCAN leaves a force of 0.10 eV/Å on a relaxed atom.", "r²SCAN": 0.613, "PBEsol": 0.6, "LAK": 0.64, "PBEsol+SOC": 0.635}], "agreement": {"margin": 0.02, "all methods": {"on_each_member's_sign": {"agree": 2, "disagree": 0}, "on_each_pair's_order": {"agree": 1, "disagree": 0}}, "PBEsol against r²SCAN": {"on_each_member's_sign": {"agree": 2, "disagree": 0}, "on_each_pair's_order": {"agree": 1, "disagree": 0}, "mean_difference": -0.011, "mean_absolute_difference_as_percent_of_the_mean_size": 1.9, "mean_absolute_difference_in_changes_between_members_as_percent_of_their_mean_size": 6.2}, "LAK against r²SCAN": {"on_each_member's_sign": {"agree": 2, "disagree": 0}, "on_each_pair's_order": {"agree": 1, "disagree": 0}, "mean_difference": 0.0235, "mean_absolute_difference_as_percent_of_the_mean_size": 4.0, "mean_absolute_difference_in_changes_between_members_as_percent_of_their_mean_size": 10.8}, "PBEsol+SOC against r²SCAN": {"on_each_member's_sign": {"agree": 2, "disagree": 0}, "on_each_pair's_order": {"agree": 1, "disagree": 0}, "mean_difference": 0.0325, "mean_absolute_difference_as_percent_of_the_mean_size": 5.6, "mean_absolute_difference_in_changes_between_members_as_percent_of_their_mean_size": 32.3}}}]}